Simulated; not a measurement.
{"formula": "C15H9NO3", "space_group": "P2_1", "property": "effective masses", "method": {"name": "r²SCAN+rVV10 without spin–orbit coupling or phonons, as the bare bands' conductivity masses, averaged over each edge's carriers at 300 K", "program": "The DFT code and BoltzTraP2 26.3.1"}, "notes": ["A carrier's mass is the harmonic mean over directions.", "The distance to the next band is the least at one k-point, among the states within 0.1 eV of the edge.", "A density-of-states mass gives the effective density of states at 300 K, and can lie under the conductivity mass where a band isn't parabolic.", "Values are capped at 50 mₑ. A heavier mass is only rough, and the interpolation's noise can make it far too light.", "Coordinates of k are in the reciprocal axes of the conventional cell."], "caution": "Some of these results are doubtful; see the notes after them.", "structure": {"cell": {"a": 7.385, "b": 7.084, "c": 10.882, "beta": 98.04}, "sites": [["C", "2a", 0.0692, 0, 0.2563], ["C", "2a", 0.1021, 0.1229, 0.3563], ["C", "2a", 0.1092, 0.0446, 0.1387], ["C", "2a", 0.1771, 0.2977, 0.3376], ["C", "2a", 0.1855, 0.2192, 0.1216], ["C", "2a", 0.2196, 0.3463, 0.2205], ["C", "2a", 0.2997, 0.5358, 0.2034], ["C", "2a", 0.3015, 0.8338, 0.7958], ["C", "2a", 0.2992, 0.8659, 0.67], ["C", "2a", 0.3287, 0.5835, 0.0797], ["C", "2a", 0.3435, 0.6188, 0.9723], ["C", "2a", 0.3525, 0.6559, 0.846], ["C", "2a", 0.3498, 0.7232, 0.5936], ["C", "2a", 0.406, 0.5128, 0.7691], ["C", "2a", 0.4051, 0.548, 0.6438], ["H", "2a", 0.0653, 0.083, 0.4453], ["H", "2a", 0.081, 0.9441, 0.0636], ["H", "2a", 0.2011, 0.399, 0.4127], ["H", "2a", 0.2187, 0.2577, 0.0311], ["H", "2a", 0.2602, 0.944, 0.8548], ["H", "2a", 0.2564, 1.0028, 0.6322], ["H", "2a", 0.3447, 0.7463, 0.4948], ["H", "2a", 0.4483, 0.3764, 0.808], ["H", "2a", 0.4475, 0.4373, 0.5853], ["O", "2a", 0.0313, 0.2712, 0.6187], ["O", "2a", 0.0678, 0.2217, 0.8169], ["O", "2a", 0.3361, 0.6469, 0.2898], ["N", "2a", 0.0154, 0.3181, 0.7249]], "relaxed_in": "r²SCAN+rVV10", "starting_structure": "a measured one from the Crystallography Open Database"}, "values": {"electron_mass_mₑ": 2.2, "electron_masses_by_direction_mₑ": {"along b": 0.91, "at 4° from [10−1]": 4.4, "at 26° from [101]": 22}, "electron_density_of_states_mass_mₑ": 3.3, "effective_density_of_conduction_states_at_300_K_per_cm3": 1.5e+20, "conduction_bottom_at": "zone-boundary point k = (0, 0, 0.5)", "distance_to_the_next_conduction_band_eV": 0.0, "hole_mass_mₑ": 21, "hole_masses_by_direction_mₑ": {"along b": 14, "at 2° from a": 16, "at 2° from the normal to the ab plane": "over 50"}, "hole_density_of_states_mass_mₑ": 11, "effective_density_of_valence_states_at_300_K_per_cm3": 9.5e+20, "valence_top_at": "zone-boundary point k = (0, 0, 0.5)", "distance_to_the_next_valence_band_eV": 0.0}, "ground_state": {"method": "r²SCAN+rVV10", "program": "dft", "energy_above_hull_meV_per_atom": 409, "magnetic_order": "none"}, "notes_on_the_results": {"notes": ["Holes, whose edge lies at the zone-boundary point k = (0, 0, 0.5): 14.0 mₑ along b, 16.1 at 2° from a and 140 at 2° from the normal to the ab plane, with a harmonic mean of 21.3. Their density-of-states mass, with all bands and valleys, is 11.3 mₑ. At the edge's own wavevector, the next band lies 0.11 eV lower. Among the states within 0.1 eV of the edge, that vertical distance falls to zero.", "The remaining notes are on the crystal's structure and ground state.", "Its volume ends 5% smaller than in the measured structure from which it began. The calculation leaves out thermal and zero-point expansion.", "In our tests on crystals of molecules, so narrow a gap in r²SCAN+rVV10 was typically 25 to 40% narrower than HSE06's, which may itself be too narrow."], "on_the_method": {"known_error": "We have no test on crystals of molecules or on bands as narrow as its holes', whose masses depend strongly on the functional, and whose real carriers often hop as small polarons."}}, "run_times": {"this_property": ["r²SCAN+rVV10 single point with band energies, 5 runs (56 atoms, 18 k-points): from 13 s (bands at 32 k-points) to 73 s (bands at 320 k-points) on 16 vCPUs (AMD EPYC), summing to 3.9 min.", "BoltzTraP2, band interpolation and Boltzmann transport (56 atoms, 6 bands, 444 irreducible k-points): 4 s on 4 vCPUs (Intel Xeon).", "Together these used 62 vCPU-minutes."]}}